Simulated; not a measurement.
{"formula": "Ca3NS", "space_group": "C2/c", "property": "orbital make-up of the electronic states", "method": {"name": "r²SCAN, with Löwdin's projections of the states", "program": "our DFT code", "known_error": "In our tests on 61 crystals, our DFT code and VASP agreed within 0.05 eV on a centre and 1 point on a share nine times in ten, but another choice of orbitals often changes a share by 10 to 60% of itself, and typically moves a centre by 0.1 eV, or by 0.3 for an early metal's d and 0.7 for a metal's p."}, "notes": ["Our DFT code projects the states on free atoms' orbitals, made orthogonal by Löwdin's method, and our own script averages over energy, so counts and shares are approximate.", "A shell's centre is the mean energy of the middle 80% of its filled states, over all its element's atoms, and its marks are the means around their 10% and 90% points. Its count includes its share of the bonds, so a formally empty shell has one too.", "What a shell has below the lowest energy that is counted, as in the 2s bands of N, O and F, is left out, so its count can be short.", "Energies are from the valence-band top, and states are counted down to −12 eV. A shell may have gaps between its marks, so its centre is a mean and needn't be a level. Weight in a distant band can pull a mark far out, and the centre too.", "The shares of the highest filled and the lowest empty state are means over any states that are degenerate with them. Those within 0.3 eV can differ, since a flatter band nearby can outweigh that state.", "The empty d shell of Ca is projected on for the shares, and not for the counts.", "The d shell of Ca is wide enough to take in part of the neighbours' states, so its weight in the filled states can be too high.", "The remaining notes are on the crystal's structure and ground state.", "r²SCAN can choose the wrong magnetic order, or give one to a crystal that really has none."], "caution": "Some of these results are doubtful; see the notes after them.", "values": {"filled_shells": {"N 2p": {"electrons_per_atom": 4.9, "centre_eV": -1.74, "lower_mark_eV": -2.3, "upper_mark_eV": -1.4}, "S 3p": {"electrons_per_atom": 5.4, "centre_eV": -3.36, "lower_mark_eV": -4.1, "upper_mark_eV": -2.2}}, "shares_within_0.3_eV_of_the_valence_band_top_percent": {"Ca 3d": 44, "N 2p": 10, "S 3p": 5, "the rest": 42}, "shares_within_0.3_eV_of_the_conduction_band_bottom_percent": {"Ca 3d": 50, "N 2p": 6, "S 3p": 3, "the rest": 41}, "shares_of_the_highest_filled_state_percent": {"Ca 3d": 51, "N 2p": 6, "S 3p": 3, "the rest": 40}, "shares_of_the_lowest_empty_state_percent": {"Ca 3d": 42, "S 3p": 6, "N 2p": 4, "the rest": 48}}, "structure": {"cell": {"a": 12.832, "b": 11.169, "c": 6.576, "beta": 98.31}, "sites": [["Ca", "8f", 0.136, 0.0714, 0.137], ["Ca", "8f", 0.1422, 0.2465, 0.5954], ["Ca", "8f", 0.1477, 0.4382, 0.1748], ["N", "8f", 0.2496, 0.4182, 0.5094], ["S", "4e", 0, 0.2634, 0.25], ["S", "4e", 0, 0.9023, 0.25]], "relaxed_in": "r²SCAN", "starting_structure": "a calculated one from the Alexandria database"}, "ground_state": {"method": "r²SCAN", "program": "our DFT code", "energy_above_hull_meV_per_atom": 79, "magnetic_order": "antiferromagnetic"}, "notes_on_the_results": {"notes": ["The rest of the states lies in shells that aren't named, such as most elements' outer s, or in no orbital, as between the atoms. At the valence-band top and conduction-band bottom it is so large that the named shells are a poor description. Most metals' empty p shells aren't projected on, so their neighbours' counts and shares take in part of that weight.", "The remaining notes are on the crystal's structure and ground state.", "Each spin is spread over several atoms or lies between them. The spin density's absolute value adds up to 0.75 μB per formula unit, and the moments within atomic spheres, without their signs, to 0.08. The state that counts as parallel spins has a net moment of 0.50 μB per formula unit, though part of that state's own spin density is opposed, so that its absolute value adds up to 0.79."]}, "run_times": {"this_property": ["Our DFT code, r²SCAN single point with density of states, 2 runs (40 atoms, 60 k-points, 252-point k-mesh for the density of states, spin-polarised): 45 to 48 min each on 16 vCPUs (Intel Xeon).", "Of these, the runs added for the analysis of the shells (methods run: r²SCAN) used 13 vCPU-hours.", "Of these, the runs added for the analysis of the band edges (methods run: r²SCAN) used 12 vCPU-hours.", "A calculation may also rest on runs that weren't added for it."]}}